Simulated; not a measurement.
{"formula": "Ca5V3O12F", "space_group": "P6_3/m", "property": "lattice thermal conductivity", "of": {"temperature_K": 300}, "method": {"name": "harmonic phonons by finite displacements in r²SCAN", "program": "Our DFT code for the forces and phonopy 4.13 for the interpolation, with our own scripts for the force constants and sums", "known_error": "In our tests of r²SCAN, 11 of 136 crystals with a measured structure had an imaginary mode, and in 7 crystals whose lowest mode was at 20i to 73i cm⁻¹, VASP's lay within 9 cm⁻¹ of it."}, "notes": ["The remaining notes are on the crystal's structure and ground state.", "In our tests on thirteen oxides of pentavalent V, the gap in r²SCAN was from 13% narrower than the measured one to 30% wider, and more often wider."], "caution": "Some of these results are doubtful; see the notes after them.", "values": {"conductivity_W_per_m_K": null}, "structure": {"cell": {"a": 9.74, "c": 6.943}, "sites": [["Ca", "4f", "1/3", "2/3", 0.0018], ["Ca", "6h", 0.2437, 0.006, 0.25], ["V", "6h", 0.4002, 0.3711, 0.25], ["O", "6h", 0.1706, 0.6769, 0.25], ["O", "6h", 0.5281, 0.1329, 0.25], ["O", "12i", 0.0883, 0.3358, 0.5568], ["F", "2a", 0, 0, 0.25]], "relaxed_in": "r²SCAN", "starting_structure": "a calculated one from the Alexandria database"}, "ground_state": {"method": "r²SCAN", "program": "our DFT code", "energy_above_hull_meV_per_atom": 0, "magnetic_order": "none"}, "notes_on_the_results": {"notes": ["No conductivity was calculated, since the Boltzmann equation needs every phonon to be real.", "There are imaginary modes at 1 of the 4 wavevectors that were calculated. The lowest calculated mode is 22i cm⁻¹ at Γ. It has 61% of its kinetic energy on O and 30% on Ca. O moves furthest. So the crystal would probably distort at 0 K, unless zero-point motion prevents it. Heat can make such a structure stable, which harmonic phonons can't show."]}, "run_times": {"this_property": ["Our DFT code, r²SCAN single point, 108 runs: from 16 s (42 atoms, 48 k-points) to 2.7 min (84 atoms, 24 k-points) on 16 vCPUs, summing to 1.9 h.", "Our DFT code, r²SCAN DFPT permittivity and Born charges with their ground state (42 atoms, 36 k-points, further k-points of its own for the field's response): 40 s on 16 vCPUs (Intel Xeon).", "phonopy, phonon spectrum and thermal properties from given force constants (42 atoms): 12 s on 4 vCPUs (AMD EPYC).", "phonopy, phonon density of states from given force constants (42 atoms): 4 s on 4 vCPUs (AMD EPYC).", "Together these used 30 vCPU-hours."]}}